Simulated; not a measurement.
{"formula": "K2PtH2F8", "space_group": "P2_1/c", "property": "electric field gradients and quadrupole couplings", "method": {"name": "r²SCAN", "program": "dft", "known_error": "In our tests on 74 crystals, 83 quadrupole couplings of various elements lay typically 10% from the measured ones, and within 25% four times in five, though small ones can be far off."}, "notes": ["The gradients are for atoms at rest. Vzz is the tensor's principal value of largest size. A coupling is the size of eQVzz/h, for the isotope's tabulated quadrupole moment Q (Stone, IAEA, INDC(NDS)-0833, 2021). A site's number counts its element's sites in the structure's order.", "Spin–orbit coupling is left out, which can move the gradients at and beside Pt. In our tests it moved some heavy elements' by next to nothing, and Bi's in Bi₂Se₃ by over half.", "Our tests had no ²H.", "The remaining notes are on the crystal's structure and ground state.", "In our tests on compounds of Rh, Ir, Pd, Pt or Au with oxygen or a halogen, the gap in r²SCAN was typically 30 to 50% narrower than HSE06's, which may itself be too wide.", "With spin–orbit coupling a gap in r²SCAN is usually too narrow, so it needn't be nearer the real one than the gap without."], "values": {"sites": {"K": {"Vzz_1e21_V_per_m2": -1.3, "asymmetry": 0.31, "Vzz_axis": "at 33° to its shortest bond (to F)", "isotope": "39K", "quadrupole_coupling_size_MHz": 1.89, "highest_NQR_line_MHz": 0.96}, "Pt": {"Vzz_1e21_V_per_m2": null}, "H": {"Vzz_1e21_V_per_m2": 3.21, "asymmetry": 0.02, "isotope": "2H", "quadrupole_coupling_size_MHz": 0.222, "highest_NQR_line_MHz": 0.168}, "F1": {"Vzz_1e21_V_per_m2": 18.8, "asymmetry": 0.27}, "F2": {"Vzz_1e21_V_per_m2": 21.7, "asymmetry": 0.05}, "F3": {"Vzz_1e21_V_per_m2": 22.0, "asymmetry": 0.07}, "F4": {"Vzz_1e21_V_per_m2": 20.7, "asymmetry": 0.03}}}, "structure": {"cell": {"a": 5.366, "b": 7.96, "c": 8.587, "beta": 92.31}, "sites": [["K", "4e", 0.4279, 0.1873, 0.7157], ["Pt", "2a", 0, 0, 0], ["H", "4e", 0.1434, 0.6589, 0.0501], ["F", "4e", 0.0932, 0.2345, 0.9668], ["F", "4e", 0.1741, 0.0034, 0.2029], ["F", "4e", 0.2996, 0.5714, 0.4002], ["F", "4e", 0.3025, 0.6039, 0.0575]], "relaxed_in": "r²SCAN", "starting_structure": "a guess, made by putting other elements into another crystal's structure, and relaxing or resizing it with learned potentials"}, "ground_state": {"method": "r²SCAN", "program": "dft", "energy_above_hull_meV_per_atom": 0, "magnetic_order": "none"}, "notes_on_the_results": {"notes": ["In 10²¹ V/m², Vzz comes out as +12.9 (asymmetry 0.10) at Pt. That isn't given as a value, since it's what is left of large parts that cancel, on which our codes have disagreed."]}, "run_times": {"this_property": ["r²SCAN single point with electric field gradients (26 atoms, 112 k-points): 12 s on 16 vCPUs (Intel Xeon)."]}}